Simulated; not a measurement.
{"formula": "LaYCu2O4", "space_group": "P-3m1", "property": "effective masses", "method": {"name": "r²SCAN without spin–orbit coupling or phonons, as the bare bands' conductivity masses, averaged over each edge's carriers at 300 K", "program": "The DFT code and BoltzTraP2 26.3.1", "known_error": "We have no test on bands as narrow as its holes', whose masses depend strongly on the functional, and whose real carriers often hop as small polarons, while in our tests the electrons' masses of 12 semiconductors were 8% off HSE06's."}, "notes": ["A carrier's mass is the harmonic mean over directions.", "The distance to the next band is the least at one k-point, among the states within 0.1 eV of the edge.", "The remaining notes are on the crystal's structure and ground state.", "r²SCAN binds monovalent Cu in oxides too weakly against divalent Cu and the metal, by about 0.1 eV for each Cu atom in our test against measurement. So it makes Cu₂O unstable against CuO and Cu, though the real one is stable.", "r²SCAN puts Cu's and Ag's filled d levels too high, so such a compound's gap is typically 0.8 to 1.5 eV too narrow, and can close."], "caution": "Some of these results are doubtful; see the notes after them.", "values": {"electron_mass_mₑ": 0.96, "electron_masses_by_direction_mₑ": {"in the ab plane": 0.81, "along c": 1.5}, "electron_density_of_states_mass_mₑ": 2.4, "effective_density_of_conduction_states_at_300_K_per_cm3": 9.2e+19, "conduction_bottom_at": "M", "distance_to_the_next_conduction_band_eV": 0.42, "hole_mass_mₑ": 4.1, "hole_masses_by_direction_mₑ": {"in the ab plane": 4.3, "along c": 3.9}, "hole_density_of_states_mass_mₑ": 12, "effective_density_of_valence_states_at_300_K_per_cm3": 1e+21, "valence_top_at": "K", "distance_to_the_next_valence_band_eV": 0.0}, "structure": {"cell": {"a": 3.696, "c": 11.311}, "sites": [["La", "1a", 0, 0, 0], ["Y", "1b", 0, 0, 0.5], ["Cu", "2d", "1/3", "2/3", 0.2571], ["O", "2d", "1/3", "2/3", 0.0979], ["O", "2d", "1/3", "2/3", 0.4162]], "relaxed_in": "r²SCAN", "starting_structure": "a calculated one from the Open Quantum Materials Database"}, "ground_state": {"method": "r²SCAN", "program": "dft", "energy_above_hull_meV_per_atom": 55, "magnetic_order": "none"}, "notes_on_the_results": {"notes": ["HSE06 puts the valence top at H, so the holes' masses may differ from these."]}, "run_times": {"this_property": ["r²SCAN single point with band energies (8 atoms, 72 k-points, bands at 58 k-points): 11 s on 4 vCPUs (AMD EPYC).", "r²SCAN single point with band energies, 4 runs (8 atoms, 72 k-points): from 6 s (bands at 261 k-points) to 10 s (bands at 320 k-points) on 16 vCPUs (AMD EPYC), summing to 30 s.", "BoltzTraP2, band interpolation and Boltzmann transport (8 atoms, 8 bands, 567 irreducible k-points): 14 s on 4 vCPUs (AMD EPYC).", "Together these used 9.7 vCPU-minutes."]}}